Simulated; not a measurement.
{"formula": "Sc6Pd5Al", "space_group": "Cmmm", "property": "Bader charges", "method": {"name": "r²SCAN, with Bader's analysis of the density", "program": "our DFT code", "known_error": "In our tests on over 100 crystals, our DFT code's and VASP's mean charges of an element differed by 0.01 e in the median, and by about 0.3 e at most, in perchlorates, where our DFT code's match a calculation with all the electrons."}, "notes": ["Sites are numbered by element in the order of the structure's list, and are given only where an element's atoms differ by 0.05 e or more.", "A Bader charge is not an oxidation state: in a salt it's usually smaller, and in an alloy it also counts how the atoms share the space.", "Our own script averages the atoms' charges, and gives any maximum of the density on a bond between two like atoms of a non-metal or metalloid to those atoms.", "Electrons between the atoms, as in an electride, count as an atom's unless the density has a maximum there."], "values": {"mean_charges_e": {"Sc": 1.56, "Pd": -1.72, "Al": -0.75}, "charges_of_unlike_sites_e": {"Pd1": -1.76, "Pd2": -1.6, "Pd3": -1.83}, "mean_basin_volumes_Å3": {"Sc": 11.2, "Pd": 26.0, "Al": 21.5}}, "structure": {"cell": {"a": 4.664, "b": 14.142, "c": 6.621}, "sites": [["Sc", "4k", 0, 0, 0.2388], ["Sc", "8n", 0, 0.3298, 0.251], ["Pd", "2b", 0.5, 0, 0], ["Pd", "4i", 0, 0.1705, 0], ["Pd", "4j", 0, 0.1479, 0.5], ["Al", "2c", 0.5, 0, 0.5]], "relaxed_in": "r²SCAN", "starting_structure": "a calculated one from the Alexandria database"}, "ground_state": {"method": "r²SCAN", "program": "our DFT code", "energy_above_hull_meV_per_atom": 16, "magnetic_order": "none"}, "run_times": {"this_property": ["Our DFT code, r²SCAN single point with Bader charges (12 atoms, 432 k-points): 15 s on 16 vCPUs (AMD EPYC)."]}}